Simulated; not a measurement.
{"formula": "CaLa4Zn", "space_group": "P4/mmm", "property": "magnetic moments under pressure", "method": {"name": "r²SCAN, from cells of slightly less and more volume with the shape and atoms relaxed, at 0 K", "program": "dft", "known_error": "In our tests of r²SCAN on three strongly magnetic metals, the net moment's fall with pressure was within 12% of the measured one in two of them, but three times too small in YFe₂, and in 29 crystals whose d ln m/d ln V was 1 or more, another meta-GGA found no magnetic order in half, and typically differed by a factor of two in the rest."}, "notes": ["The remaining notes are on the crystal's structure and ground state.", "r²SCAN can give a metal moments that are too large, or that the real one lacks, and can choose the wrong order."], "caution": "The crystal's structure or ground state is in some doubt; see the notes after the results.", "values": {"log_moment_slope_with_log_volume": 1.45, "hydrostatic_bulk_modulus_GPa": 25.9}, "structure": {"cell": {"a": 3.807, "c": 14.657}, "sites": [["Ca", "1a", 0, 0, 0], ["La", "2g", 0, 0, 0.3759], ["La", "2h", 0.5, 0.5, 0.1982], ["Zn", "1d", 0.5, 0.5, 0.5]], "relaxed_in": "r²SCAN", "starting_structure": "a calculated one from the Alexandria database"}, "ground_state": {"method": "r²SCAN", "program": "dft", "energy_above_hull_meV_per_atom": 29, "magnetic_order": "antiferromagnetic"}, "notes_on_the_results": {"notes": ["With 2% less and more volume (steps of 0.02 in ln V), and the shape and atoms relaxed, in the same magnetic order, the pressure changes by +0.53 and −0.51 GPa, which is a bulk modulus of 25.9 GPa. Each 1% of volume changes a by 0.30% and c by 0.39%.", "The integral of the spin density's size, which is 0.48 μB per atom, changes by −3.04% when squeezed and by +2.74% when stretched, so d ln m/d ln V is 1.45.", "The remaining notes are on the crystal's structure and ground state.", "In its magnetic order, a distortion strains the crystal by up to 0.4%, which is averaged out in the structure that is given."]}, "run_times": {"this_property": ["r²SCAN relaxation in a fixed cell, 9 runs (12 atoms, 224 k-points, spin-polarised): from 34 s (1 step) to 3.1 min (4 steps) on 16 vCPUs, summing to 13 min."]}}